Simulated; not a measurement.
{"formula": "NaLi2(NH)(NH2)", "space_group": "Pm", "property": "orbital make-up of the electronic states", "method": {"name": "r²SCAN, with Löwdin's projections of the states", "program": "our DFT code", "known_error": "In our tests on 61 crystals, our DFT code and VASP agreed within 0.05 eV on a centre and 1 point on a share nine times in ten, but another choice of orbitals often changes a share by 10 to 60% of itself, and typically moves a centre by 0.1 eV, or by 0.3 for an early metal's d and 0.7 for a metal's p."}, "notes": ["Our DFT code projects the states on free atoms' orbitals, made orthogonal by Löwdin's method, and our own script averages over energy, so counts and shares are approximate.", "A shell's centre is the mean energy of the middle 80% of its filled states, over all its element's atoms, and its marks are the means around their 10% and 90% points. Its count includes its share of the bonds, so a formally empty shell has one too.", "What a shell has below the lowest energy that is counted, as in the 2s bands of N, O and F, is left out, so its count can be short.", "Energies are from the valence-band top, and states are counted down to −12 eV. A shell may have gaps between its marks, so its centre is a mean and needn't be a level. Weight in a distant band can pull a mark far out, and the centre too.", "The shares of the highest filled and the lowest empty state are means over any states that are degenerate with them. Those within 0.3 eV can differ, since a flatter band nearby can outweigh that state.", "The remaining notes are on the crystal's structure and ground state.", "The gap in r²SCAN is typically 20 to 30% too narrow, by our tests."], "caution": "Some of these results are doubtful; see the notes after them.", "values": {"filled_shells": {"N 2p": {"electrons_per_atom": 4.6, "centre_eV": -2.84, "lower_mark_eV": -6.9, "upper_mark_eV": -0.5}, "H 1s": {"electrons_per_atom": 0.4, "centre_eV": -6.5, "lower_mark_eV": -8.3, "upper_mark_eV": -4.0}}, "shares_within_0.3_eV_of_the_valence_band_top_percent": {"N 2p": 95, "the rest": 5}, "shares_within_0.3_eV_of_the_conduction_band_bottom_percent": {"H 1s": 15, "N 2p": 12, "the rest": 73}, "shares_of_the_highest_filled_state_percent": {"N 2p": 97, "the rest": 3}, "shares_of_the_lowest_empty_state_percent": {"H 1s": 15, "N 2p": 8, "the rest": 77}}, "structure": {"cell": {"a": 3.575, "b": 3.574, "c": 5.706, "beta": 101.53}, "sites": [["Na", "1a", 0, 0, 0], ["Li", "1a", 0.3164, 0, 0.6153], ["Li", "1b", 0.8224, 0.5, 0.6435], ["N", "1a", 0.771, 0, 0.4008], ["N", "1b", 0.3604, 0.5, 0.802], ["H", "1b", 0.4982, 0.5, 0.9782], ["H", "2c", 0.6322, 0.2186, 0.3053]], "relaxed_in": "r²SCAN", "starting_structure": "a calculated one, made by putting other elements into a structure from the Materials Project or the Crystallography Open Database and relaxing it with the learned potential PET-OMat"}, "ground_state": {"method": "r²SCAN", "program": "our DFT code", "energy_above_hull_meV_per_atom": 16, "magnetic_order": "none"}, "notes_on_the_results": {"notes": ["The rest of the states lies in shells that aren't named, such as most elements' outer s, or in no orbital, as between the atoms. At the conduction-band bottom it is so large that the named shells are a poor description. Most metals' empty p shells aren't projected on, so their neighbours' counts and shares take in part of that weight."]}, "run_times": {"this_property": ["Our DFT code, r²SCAN single point with density of states (8 atoms, 245 k-points, 2,560-point k-mesh for the density of states): 13 s on 16 vCPUs (Intel Xeon)."]}}